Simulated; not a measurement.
{"formula": "TiFe3Co4", "space_group": "Pmmm", "property": "magnetocrystalline anisotropy and orbital moments", "method": {"name": "r²SCAN with spin–orbit coupling, in the projected form, by second variation, summed by tetrahedra", "program": "dft", "known_error": "On 20 ferromagnetic metals in our tests, given their measured structures and orders, it had the measured easy direction for 16 and the anisotropy constant within a factor of two for 10, but another order can reverse its sign. r²SCAN has no unique form for spins that can tilt. On 60 random magnets with small cells, in the DFT code but with smearing, older PAW data and coarser k-meshes, the spin–orbit part in its multicollinear form, which we trust less, differed from the projected form's by a median of 21%, and had the other sign for 6. In the projected form, second variation came within 10% of self-consistent runs for 56 of the 58 of those that had both."}, "notes": ["The anisotropy field is 2K/M, the magnetic hardness is √(K/μ₀M²), and the bound on the energy product is for a coercivity as large as that field.", "The anisotropy is for 0 K, and includes the dipolar energy. We haven't tested the orbital moments against measurements.", "An element's sites are numbered as they come in the structure.", "The remaining notes are on the crystal's structure and ground state.", "r²SCAN puts the magnetic metals Cr, Fe and Co too low in energy beside many of their compounds, so one that has been made can seem unstable, most of all where that element is among its competing phases.", "r²SCAN can give a metal moments that are too large, or that the real one lacks, and can choose the wrong order."], "values": {"anisotropy_constant_MJ_per_m3": 0.19, "anisotropy_energy_meV_per_magnetic_atom": 0.016, "easy_axis": "a", "hard_axis": "c", "direction_is_clear_of_the_k_point_error": true, "anisotropy_field_T": 0.25, "magnetic_hardness_parameter": 0.26, "bound_on_the_energy_product_kJ_per_m3": 322, "spin_magnetisation_T": 1.87, "orbital_moments_μB": {"spins along a": {"Ti": -0.018, "Fe1": 0.052, "Fe2": 0.053, "Co1": 0.052, "Co2": 0.067, "Co3": 0.061}, "spins along b": {"Ti": -0.015, "Fe1": 0.049, "Fe2": 0.055, "Co1": 0.059, "Co2": 0.067, "Co3": 0.057}}}, "structure": {"cell": {"a": 2.888, "b": 4.049, "c": 8.126}, "sites": [["Ti", "1a", 0, 0, 0], ["Fe", "1c", 0, 0, 0.5], ["Fe", "2r", 0, 0.5, 0.2535], ["Co", "1f", 0.5, 0.5, 0], ["Co", "1h", 0.5, 0.5, 0.5], ["Co", "2s", 0.5, 0, 0.2568]], "relaxed_in": "r²SCAN", "starting_structure": "a calculated one from the Alexandria database"}, "ground_state": {"method": "r²SCAN", "program": "dft", "energy_above_hull_meV_per_atom": 25, "magnetic_order": "ferromagnetic"}, "notes_on_the_results": {"notes": ["Spin–orbit coupling is added to the collinear state by second variation. In r²SCAN the spin moments within atomic spheres are Ti −0.32, Fe1 3.13, Fe2 3.10, Co1 1.60, Co2 1.97, Co3 1.82 μB. The magnetic atoms are taken to be those of Fe1, Fe2, Co1, Co2 and Co3.", "The easiest direction is a. Spins along b cost 0.0158 meV per magnetic atom more, and along c, the hardest, 0.0234. The barrier between the first two is K = 0.186 MJ/m³, to within about 0.022 from the k-points and how they are summed.", "In meV per magnetic atom, the energy along b less that along a is made of +0.0091 from spin–orbit coupling in second variation with smearing, −0.0001 from removing the smearing and +0.0067 from the dipolar fields between the atoms (without a sample's shape). Half the change in each element's spin–orbit energy is Ti −0.0017, Fe +0.0035, Co +0.0072. That splits what two elements cause together equally between them, and would add up to the first part if second order were exact.", "Orbital moments are means over a site's atoms, projected on orthogonalised (Löwdin) atomic orbitals, in second variation, and positive where parallel to the atom's spin.", "The dipolar part is summed over the spin density of the run without spin–orbit coupling. It leaves out each atom's field on itself, taking an atom to be all the points that lie nearest to it. With touching spheres as the atoms, it would be +0.0066 meV per magnetic atom, in place of +0.0067.", "In its projected form, r²SCAN sees the spin density only along the direction that is being tested, so a tilt of the spins away from that direction has no exchange field.", "The finest k-mesh has 4,680 points. The directions' energies are summed on it by tetrahedra, which have no smearing but converge more slowly with the k-mesh. The density, the spin and orbital moments and the elements' shares have a Gaussian smearing of 0.1 eV. The PAW data and the cutoff, of 561 eV, are the defaults of the DFT code."]}, "run_times": {"this_property": ["r²SCAN single point (8 atoms, 585 k-points, spin-polarised): 21 s on 4 vCPUs (Intel Xeon).", "NumPy and SciPy, dipolar sum over the spin density: 2 s on 4 vCPUs (Intel Xeon).", "r²SCAN single point with force-theorem magnetic anisotropy, continued from the converged state (8 atoms, 585 k-points, 4,680-point k-mesh for the non-self-consistent bands, spin-polarised): 4.3 min on 4 vCPUs (Intel Xeon).", "Together these used 19 vCPU-minutes."]}}